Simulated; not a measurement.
{"formula": "Y4MnOS6", "space_group": "P6_3mc", "property": "relaxed structure and formation energy", "method": {"name": "r²SCAN", "program": "dft", "known_error": "On compounds other than oxides and halides in our tests, it missed measured formation enthalpies by 0.06 eV per atom and volumes by 1.6% on average. Its competing phases and elements may have used one too. Put on one zero, their energies agreed within 0.13 meV per atom in nine of ten, but about one magnetic run in fifty ended in another state."}, "notes": ["A learned potential took the relaxation's first steps, and DFT finished it. No distortion of lower symmetry was looked for, except any that an order of spins or orbitals brings, so the crystal may be unstable against one.", "The hull is built from a list of measured and predicted phases of these elements, in the same method. Most of those were relaxed by a learned potential and then loosely by DFT, which in a few left the potential's cell as it was.", "In our tests the cohesive energies of 22 transition metals missed by 0.4 eV per atom on average, and a compound carries its elements' errors in proportion.", "A label such as Y1 counts that element's sites, in the structure's order.", "Our list of phases has no other structure of this formula, so none was compared.", "r²SCAN can choose the wrong magnetic order, or give one to a crystal that really has none."], "caution": "Some of these results are doubtful; see the notes after them.", "values": {"formation_energy_eV_per_atom": -2.371, "energy_above_hull_meV_per_atom": 53, "cohesive_energy_eV_per_atom": 5.73, "band_gap_eV": 2.05, "gap_is_direct": false, "least_direct_gap_eV": 2.19, "density_g_per_cm3": 4.39, "volume_Å3_per_atom": 19.52, "magnetic_order": "antiferromagnetic", "kind_of_order_is_decided_in_this_method": true, "net_moment_μB_per_formula_unit": 0.0, "dimensions_of_bonding": 3, "is_polar": true, "nearest_neighbours_Å": {"Y–O": 2.24, "Mn–S": 2.49, "Y–S": 2.68}, "neighbours": {"Y1": "1 O at 2.24 Å and 6 S (3 at 2.68 and 3 at 3.28 Å) [3 more S at 3.54 Å]", "Y2": "1 O at 2.26 Å, 7 S at 2.77 to 3.14 Å and 1 Mn at 3.34 Å", "Mn": "6 S (3 at 2.49 and 3 at 2.70 Å), 2 Mn at 3.27 Å and 3 Y at 3.34 Å [MnS₆ octahedron, angles 80 to 95°]", "O": "4 Y (1 at 2.24 and 3 at 2.26 Å)", "S1": "2 Mn at 2.49 and 2.70 Å and 4 Y (1 at 2.83, 2 at 2.84 and 1 at 3.28 Å)", "S2": "5 Y (1 at 2.68, 2 at 2.77 and 2 at 3.14 Å)"}, "shortest_distances_of_other_pairs_Å": {"Y–Y": 3.63}, "lowest_mixture_of_other_formulas": [{"formula": "Y2S3", "space_group": "Ia-3", "share_of_atoms": 0.625, "formation_energy_eV_per_atom": -2.408, "structure_is_by_analogy": true}, {"formula": "Y2O2S", "space_group": "P-3m1", "share_of_atoms": 0.208, "formation_energy_eV_per_atom": -3.516, "structure_is_from": "the Materials Project"}, {"formula": "MnS", "space_group": "F-43m", "share_of_atoms": 0.167, "formation_energy_eV_per_atom": -1.12, "structure_is_from": "the Materials Project"}], "energy_above_that_mixture_meV_per_atom": 53}, "structure": {"cell": {"a": 9.089, "c": 6.547}, "sites": [["Y", "2b", "1/3", "2/3", 0], ["Y", "6c", 0.2001, 0.7999, 0.4685], ["Mn", "2a", 0, 0, 0.2978], ["O", "2b", "1/3", "2/3", 0.3418], ["S", "6c", 0.1274, 0.8726, 0.0728], ["S", "6c", 0.4663, 0.5337, 0.745]], "relaxed_in": "r²SCAN", "before_relaxation": {"source": "a guess, made by putting other elements into another crystal's structure, and relaxing or resizing it with learned potentials", "space_group": "P6_3mc", "cell": {"a": 9.084, "c": 6.565}, "sites": [["Y", "2b", "1/3", "2/3", 0], ["Y", "6c", 0.2001, 0.7999, 0.4684], ["Mn", "2a", 0, 0, 0.2947], ["O", "2b", "1/3", "2/3", 0.3417], ["S", "6c", 0.1281, 0.8719, 0.0718], ["S", "6c", 0.4663, 0.5337, 0.7452]]}}, "notes_on_the_results": {"notes": ["Through its 1 O and 6 S, Y1 shares edges with 12 Y, and corners with 6 Mn. Through its 1 O and 7 S, Y2 shares faces with 2 Y and 1 Mn, edges with 8 Y and 1 Mn, and corners with 6 Y and 1 Mn. Through its 6 S, Mn shares faces with 3 Y and 2 Mn, edges with 3 Y, and corners with 9 Y.", "The formation energy is relative to hcp Y (ferromagnetic in r²SCAN, unlike the real metal; the moments lower that metal by about 40 meV per Y atom), antiferromagnetic δ-Mn (lower in r²SCAN than its usual form), O₂ molecules and orthorhombic S₈.", "The Y₂S₃ in the mixture lies 9 meV per atom below a measured form, which is in space group P2_1/m (COD 4030479).", "The MnS in the mixture lies 45 meV per atom below its usual form, which is in space group Fm-3m (COD 9008675).", "The relaxed crystal is itself among the listed phases, one built by analogy with a form of La₄MnOS₆.", "The band gap is indirect, from A to H. The least direct gap lies at a point near k = (0.4, 0.13, 0.48). Here k is in the reciprocal axes of the conventional cell.", "Without a U, the gap in r²SCAN of a compound with moments on an open d shell can be several times too narrow."]}, "run_times": {"relaxation_and_ground_state": ["The learned potential PET-OMat, first guess at the structure, which DFT may not use (24 atoms): 17 s on 4 vCPUs (AMD EPYC).", "r²SCAN single point, 4 runs (24 atoms, spin-polarised): from 32 s (36 k-points, light settings) to 52 s (36 k-points) on 4 vCPUs (AMD EPYC), summing to 2.8 min.", "r²SCAN single point, 6 runs (spin-polarised): from 19 s (48 atoms, 18 k-points, light settings) to 62 s (48 atoms, 32 k-points, light settings) on 16 vCPUs (AMD EPYC), summing to 3.8 min.", "r²SCAN relaxation, 2 runs (24 atoms, 36 k-points, spin-polarised): 27 s (5 steps) and 28 s (6 steps) on 16 vCPUs (AMD EPYC).", "r²SCAN single point with band energies, 2 runs (24 atoms, 96 k-points, spin-polarised): 55 s (bands at 53 k-points) and 70 s (bands at 58 k-points) on 16 vCPUs (AMD EPYC).", "Together these used 2.0 vCPU-hours."]}}